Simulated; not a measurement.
{"formula": "YO", "space_group": "R-3m", "property": "shifts of the vibrations at Γ with pressure", "method": {"name": "harmonic modes at Γ, from force constants by perturbation theory in r²SCAN, in cells with 2% less and more volume, with the shape and atoms relaxed", "program": "The DFT code, with our own scripts for the modes and their slopes", "known_error": "In our only test on a metal, Sb, the slope was nearly twice the measured one, while in 14 insulators without moments, half of 62 measured slopes, all under 10 cm⁻¹ per GPa, were met within 0.4."}, "notes": ["A Grüneisen parameter is −d ln ν/d ln V, and a slope is that times the frequency over the bulk modulus, both at zero pressure and 0 K.", "In our tests, two codes' Grüneisen parameters differed by up to 0.15 for lines above 170 cm⁻¹, and mostly by up to 0.4 for those from 90 to 150, and none under 90 was compared. For a line near 90 cm⁻¹ that pressure softens fast, they were −5.9 and −4.4.", "In our tests on 20 non-magnetic metals in r²SCAN, 1.5 times the k-points along each axis changed the highest line's Grüneisen parameter by 3% or less in 18, and by 10 and 14% in the other two.", "The k-points can move a metal's low modes far: in our tests a denser mesh raised one by half in one metal, and made a large imaginary one real in another."], "caution": "Some of these results are doubtful; see the notes after them.", "values": {"highest_mode_slope_cm-1_per_GPa": 5.9, "highest_mode_gruneisen_parameter": 1.08, "least_gruneisen_parameter_of_modes_from_50_cm-1": -0.6, "modes": [{"frequency_cm-1": 102, "symmetry": "Eu", "allowed_in": "infrared", "gruneisen_parameter": -0.6, "slope_cm-1_per_GPa": -0.6, "kinetic_energy_and_motion": "Y 95%"}, {"frequency_cm-1": 216, "symmetry": "A2u", "allowed_in": "infrared", "gruneisen_parameter": 1.33, "slope_cm-1_per_GPa": 2.6, "kinetic_energy_and_motion": "Y 99%"}, {"frequency_cm-1": 273, "symmetry": "Eu", "allowed_in": "infrared", "gruneisen_parameter": 2.66, "slope_cm-1_per_GPa": 6.6, "kinetic_energy_and_motion": "O 80%, Y 20%; stretches Y–O"}, {"frequency_cm-1": 368, "symmetry": "Eg", "allowed_in": "Raman", "gruneisen_parameter": 1.47, "slope_cm-1_per_GPa": 4.9, "kinetic_energy_and_motion": "O 100%"}, {"frequency_cm-1": 387, "symmetry": "A2u", "allowed_in": "infrared", "gruneisen_parameter": 2.03, "slope_cm-1_per_GPa": 7.1, "kinetic_energy_and_motion": "O 83%, Y 17%; stretches Y–O"}, {"frequency_cm-1": 598, "symmetry": "A1g", "allowed_in": "Raman", "gruneisen_parameter": 1.08, "slope_cm-1_per_GPa": 5.9, "kinetic_energy_and_motion": "O 100%; stretches Y–O"}], "bulk_modulus_GPa": 110, "percent_change_of_axes_for_1_percent_of_volume": {"a": 0.41, "c": 0.18}}, "structure": {"cell": {"a": 3.596, "c": 19.363}, "sites": [["Y", "3a", 0, 0, 0], ["Y", "3b", 0, 0, 0.5], ["O", "6c", 0, 0, 0.1131]], "relaxed_in": "r²SCAN", "starting_structure": "a calculated one from the Alexandria database"}, "ground_state": {"method": "r²SCAN", "program": "dft", "energy_above_hull_meV_per_atom": 88, "magnetic_order": "none"}, "notes_on_the_results": {"notes": ["If it's really a metal, free electrons largely hide the infrared lines.", "A separate calculation of its harmonic spectrum, by frozen waves, found no imaginary mode at its own wavevectors.", "The remaining notes are on the crystal's structure and ground state.", "The ground state's bands, in r²SCAN, touch or overlap only slightly, and that functional can close a real gap."]}, "run_times": {"this_property": ["r²SCAN relaxation in a fixed cell, 5 runs (4 atoms, 3,200 k-points): from 3 s (1 step) to 15 s (3 steps) on 16 vCPUs, summing to 45 s.", "r²SCAN DFPT Γ-point phonons with their ground state, 3 runs (4 atoms, 2,916 k-points): 79 s to 4.1 min each on 16 vCPUs, summing to 8.2 min.", "Together these used 2.4 vCPU-hours."]}}